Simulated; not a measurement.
{"formula": "Ga2SiTe", "space_group": "I-42d", "property": "surface energy and band edges", "of": {"face": "(0 0 1)", "termination": "half a plane of Ga, with SiTe at 1.47 Å beneath it as cut"}, "method": {"name": "r²SCAN+rVV10 on a slab, with HSE06 for the band edges that are marked so", "program": "dft", "known_error": "In our tests on ten faces, ionisation energies were on average 0.4 eV off in HSE06 and 0.8 in r²SCAN, and up to 1.1 and 1.7 too low (MgO), and seven faces' affinities 0.3 and 0.4 eV off on average, and up to 0.9 and 1.2; the surface energy is untested."}, "notes": ["The band edges are the crystal's own, and leave out the face's states in the gap.", "The cut leaves half of one plane on each side, and a face that ends in a whole plane can have very different values.", "The cut breaks 5.8 Ga–Si (2.39 Å) and 5.8 Ga–Te (2.73 Å) bonds per nm², for the two new faces together.", "The slab is bare and stoichiometric. A learned potential (PET-OMat) chose its cut and starting positions, from which r²SCAN+rVV10 relaxed it, with its middle held. A reconstruction may have been missed.", "The remaining notes are on the crystal's structure and ground state.", "Without spin–orbit coupling, a narrow gap in r²SCAN+rVV10 of a compound of Sb, Te, Hg or Tl can be too wide as well as too narrow.", "With spin–orbit coupling a gap in r²SCAN+rVV10 is usually too narrow, so it needn't be nearer the real one than the gap without."], "caution": "Some of these results are doubtful; see the notes after them.", "values": {"surface_energy_J_per_m2": 1.04, "ionisation_energy_eV": 4.74, "electron_affinity_eV": 3.7, "ionisation_energy_hse06_eV": 4.87, "electron_affinity_hse06_eV": 3.45, "gap_at_face_eV": 0.66, "empty_surface_states_below_conduction_bottom_eV": 0.38, "tensile_surface_stress_averaged_over_directions_N_per_m": 0.3, "outer_atoms_move_out_from_slab_middle_A": {"Ga": -1.24}}, "structure": {"cell": {"a": 5.882, "c": 11.786}, "sites": [["Ga", "8d", 0.2003, 0.25, 0.125], ["Si", "4a", 0, 0, 0], ["Te", "4b", 0, 0, 0.5]], "relaxed_in": "r²SCAN+rVV10", "starting_structure": "a calculated one from the Alexandria database", "slab": {"atoms": 32, "thickness_A": 23.6, "surface_cell": {"a": 5.88, "b": 5.88, "gamma": 90.0}}}, "ground_state": {"method": "r²SCAN+rVV10", "program": "dft", "energy_above_hull_meV_per_atom": 28, "magnetic_order": "none"}, "notes_on_the_results": {"notes": ["Relaxing moves Ga atoms by up to 1.2 Å, so the values are of a face that has rearranged, and may no longer end as it was cut.", "The values leave out spin–orbit coupling, which takes the crystal's gap from 1.04 to 0.90 eV, and can move both band edges.", "Another cut of this face, which the learned potential puts about as low or lower, wasn't calculated to the end or failed a check."]}, "run_times": {"this_property": ["The learned potential PET-OMat, first guess at the structure, which DFT may not use (8 atoms): 8 s on 4 vCPUs (AMD EPYC).", "The learned potential PET-OMat, screening and relaxations of candidate slabs, 3 runs (at most 128 atoms): from 69 s (1 face) to 6.9 min (13 faces) on 16 vCPUs, summing to 9.5 min.", "r²SCAN+rVV10 relaxation in a fixed cell (24 atoms, 9 k-points, cell with vacuum, 5 steps): 4 s on one H100 GPU.", "r²SCAN+rVV10 relaxation in a fixed cell (40 atoms, 16 k-points, cell with vacuum, 6 steps): 2.8 min on 16 vCPUs (Intel Xeon).", "r²SCAN+rVV10 single point, 4 runs: from 10 s (8 atoms, 150 k-points) to 1.7 min (40 atoms, 16 k-points, cell with vacuum) on 4 vCPUs, summing to 2.9 min.", "r²SCAN+rVV10 single point (16 atoms, 105 k-points): 3 s on one H100 GPU.", "r²SCAN+rVV10 single point with band energies, 3 runs (cell with vacuum): from 48 s (32 atoms, 25 k-points, bands at 28 k-points) to 2.3 min (64 atoms, 15 k-points, bands at 18 k-points) on 16 vCPUs (AMD EPYC), summing to 4.1 min.", "r²SCAN+rVV10 single point with band energies (8 atoms, 75 k-points, bands at 1 k-point): 8 s on 4 vCPUs (Intel Xeon Platinum 8488C).", "HSE06 single point with band energies (8 atoms, 75 k-points, bands at 4 k-points): 20 s on 16 vCPUs (AMD EPYC).", "r²SCAN+rVV10 single point, 5 runs: from 12 s (8 atoms, 60 k-points) to 31 s (24 atoms, 9 k-points, cell with vacuum) on 4 vCPUs, summing to 1.8 min.", "r²SCAN+rVV10 single point, 11 runs: from 16 s (24 atoms, 25 k-points, cell with vacuum) to 2.7 min (64 atoms, 49 k-points, cell with vacuum) on 16 vCPUs (AMD EPYC), summing to 9.2 min.", "HSE06 single point, 3 runs (cell with vacuum): from 40 s (24 atoms, 9 k-points) to 3.0 min (48 atoms, 6 k-points) on 16 vCPUs (AMD EPYC), summing to 4.8 min.", "r²SCAN+rVV10 relaxation in a fixed cell, 4 runs (cell with vacuum): from 18 s (24 atoms, 9 k-points, 5 steps) to 68 s (48 atoms, 6 k-points, 10 steps) on 16 vCPUs (AMD EPYC), summing to 3.2 min.", "r²SCAN+rVV10 single point with band energies (8 atoms, 32 k-points, bands at 1 k-point): 4 s on 4 vCPUs (AMD EPYC 9R45).", "Together these used 9.4 vCPU-hours and 7 s of an H100.", "These runs were for 5 cuts of its faces together."]}}